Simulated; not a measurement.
{"formula": "SrIn2P2", "space_group": "P2_1/m", "property": "effective masses", "method": {"name": "r²SCAN+rVV10 without spin–orbit coupling or phonons, as the bare bands' conductivity masses, averaged over each edge's carriers at 300 K", "program": "The DFT code and BoltzTraP2 26.3.1", "known_error": "In our tests against HSE06 with spin–orbit coupling, r²SCAN's mean masses were 8% off for the electrons of 12 semiconductors and 13% off for the holes of nine, which were mostly too light."}, "notes": ["A carrier's mass is the harmonic mean over directions.", "The distance to the next band is the least at one k-point, among the states within 0.1 eV of the edge.", "Coordinates of k are in the reciprocal axes of the conventional cell."], "caution": "The crystal's structure or ground state is in some doubt; see the notes after the results.", "structure": {"cell": {"a": 9.78, "b": 4.121, "c": 12.813, "beta": 94.15}, "sites": [["Sr", "2e", 0.0588, 0.25, 0.344], ["Sr", "2e", 0.6481, 0.25, 0.9055], ["In", "2e", 0.0388, 0.25, 0.9034], ["In", "2e", 0.2645, 0.25, 0.7847], ["In", "2e", 0.4561, 0.25, 0.3349], ["In", "2e", 0.6928, 0.25, 0.4662], ["P", "2e", 0.1268, 0.25, 0.1038], ["P", "2e", 0.1622, 0.25, 0.5896], ["P", "2e", 0.5816, 0.25, 0.1557], ["P", "2e", 0.708, 0.25, 0.6687]], "relaxed_in": "r²SCAN+rVV10", "starting_structure": "a guess, made by putting other elements into another crystal's structure, and relaxing or resizing it with learned potentials"}, "values": {"electron_mass_mₑ": 0.29, "electron_masses_by_direction_mₑ": {"along b": 0.13, "normal to the bc plane": 0.39, "along c": 3.7}, "electron_density_of_states_mass_mₑ": 0.5, "effective_density_of_conduction_states_at_300_K_per_cm3": 8.8e+18, "conduction_bottom_at": "zone-boundary point k = (0.5, 0, −0.5)", "distance_to_the_next_conduction_band_eV": 0.26, "hole_mass_mₑ": 0.69, "hole_masses_by_direction_mₑ": {"at 8° from [10−1]": 0.41, "at 23° from [101]": 1.0, "along b": 1.1}, "hole_density_of_states_mass_mₑ": 0.97, "effective_density_of_valence_states_at_300_K_per_cm3": 2.4e+19, "valence_top_at": "zone-boundary point k = (0.5, 0, −0.5)", "distance_to_the_next_valence_band_eV": 0.25}, "ground_state": {"method": "r²SCAN+rVV10", "program": "dft", "energy_above_hull_meV_per_atom": 52, "magnetic_order": "none"}, "notes_on_the_results": {"notes": ["The remaining notes are on the crystal's structure and ground state.", "The crystal lies 52 meV per atom above another structure of this formula, a measured one (COD 2017324) in space group P6_3/mmc.", "At its size, the gap in r²SCAN+rVV10 is typically 20 to 40% too narrow, by our tests, and can be under half the real one."]}, "run_times": {"this_property": ["r²SCAN+rVV10 single point with band energies, 6 runs (20 atoms, 48 k-points): from 13 s (bands at 39 k-points) to 73 s (bands at 320 k-points) on 16 vCPUs (Intel Xeon), summing to 4.2 min.", "BoltzTraP2, band interpolation and Boltzmann transport (20 atoms, 5 bands, 688 irreducible k-points): 30 s on 4 vCPUs (AMD EPYC).", "Together these used 68 vCPU-minutes."]}}